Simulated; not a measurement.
{"formula": "LiAsF6", "space_group": "R-3", "property": "Seebeck coefficient against doping and temperature", "of": {"carriers": "holes"}, "method": {"name": "Boltzmann equation at a constant relaxation time, on HSE06's bands with spin–orbit coupling, as our own script fitted them to its levels and r²SCAN's", "program": "The DFT code and BoltzTraP2 26.3.1", "known_error": "In our only tests with gaps over 1 eV in r²SCAN, on three oxides and TiCoSb, whose gaps reach 2.2 eV, it fell short of all 14 measured coefficients, typically by a third."}, "notes": ["BoltzTraP2 interpolated the bands from 101 k-points that symmetry leaves distinct, and misses further points near the edges by about 1 meV.", "Each mass is that of one parabolic band with as many holes and the same conductivity or Seebeck coefficient.", "The values without an axis are for grains of all orientations side by side.", "While one sign of carrier conducts, the coefficient depends on how the relaxation time changes with energy, and not on its length. The second set of values has scattering in proportion to the density of states, which in doped crystals missed measurements by more, nearly always falling short, and sometimes had the wrong sign.", "Doping only moves the Fermi level in the static crystal's bands, which is crude at 10²¹ per cm³. Phonon drag and polarons are left out, and whether the crystal can be so doped or so heated isn't calculated.", "The remaining notes are on the crystal's structure and ground state.", "The gap of a halide in r²SCAN is typically 25 to 35% too narrow, by our tests."], "caution": "Some of these results are doubtful; see the notes after them.", "structure": {"cell": {"a": 4.943, "c": 13.069}, "sites": [["Li", "3a", 0, 0, 0], ["As", "3b", 0, 0, 0.5], ["F", "18f", 0.0289, 0.4009, 0.2435]], "relaxed_in": "r²SCAN", "starting_structure": "a calculated one from the Materials Project"}, "values": {"net_doping_per_cm3": [1e+18, 1e+19, 1e+20, 1e+21], "seebeck_coefficient_microvolt_per_K": {"300 K": [909, 710, 512, 312], "600 K": [944, 746, 548, 349], "900 K": [966, 769, 571, 372]}, "seebeck_coefficient_with_scattering_by_density_of_states_microvolt_per_K": {"300 K": [903, 706, 507, 309], "600 K": [988, 791, 592, 395], "900 K": [1035, 838, 640, 442]}, "seebeck_coefficient_by_axis_microvolt_per_K": {"a": {"300 K": [910, 712, 513, 314], "600 K": [952, 754, 556, 357], "900 K": [976, 779, 581, 382]}, "c": {"300 K": [906, 707, 509, 309], "600 K": [927, 728, 530, 330], "900 K": [940, 743, 545, 345]}}, "conductivity_over_relaxation_time_1e18_per_ohm_m_s": {"300 K": [0.001, 0.01, 0.1, 1.0], "600 K": [0.00065, 0.0065, 0.065, 0.64], "900 K": [0.0005, 0.005, 0.05, 0.5]}, "conductivity_over_relaxation_time_by_axis_1e18_per_ohm_m_s": {"a": {"300 K": [0.001, 0.01, 0.1, 1.0], "600 K": [0.00068, 0.0068, 0.068, 0.67], "900 K": [0.00055, 0.0055, 0.055, 0.54]}, "c": {"300 K": [0.001, 0.01, 0.1, 0.99], "600 K": [0.0006, 0.006, 0.06, 0.59], "900 K": [0.00041, 0.0041, 0.041, 0.41]}}, "fermi_level_below_the_valence_band_top_eV": {"300 K": [-0.23, -0.17, -0.11, -0.05], "600 K": [-0.5, -0.38, -0.26, -0.14], "900 K": [-0.78, -0.6, -0.42, -0.24]}, "conductivity_mass_in_electron_masses": {"300 K": [28, 28, 28, 28], "600 K": [43, 43, 43, 44], "900 K": [56, 56, 56, 57]}, "seebeck_mass_in_electron_masses": {"300 K": [25, 25, 25, 24], "600 K": [16, 16, 16, 16], "900 K": [13, 13, 13, 13]}, "highest_power_factor_over_relaxation_time_1e10_W_per_m_K2_s": {"300 K": 9.8, "600 K": 7.8, "900 K": 6.9}, "doping_at_that_power_factor_per_cm3": {"300 K": 1e+21, "600 K": 1e+21, "900 K": 1e+21}, "seebeck_coefficient_at_that_power_factor_microvolt_per_K": {"300 K": 312, "600 K": 349, "900 K": 372}, "gap_of_these_bands_eV": 8.37}, "ground_state": {"method": "r²SCAN", "program": "dft", "energy_above_hull_meV_per_atom": 0, "magnetic_order": "none"}, "notes_on_the_results": {"notes": ["The holes are so heavy that they may hop rather than move in bands, which the calculation assumes.", "The bands are r²SCAN's, corrected by a fit to HSE06's own levels at 62 k-points. Near the edges the fit misses a point that is left out of it by about 2 meV, on average.", "The bands have a gap of 8.37 eV, against a gap of 6.73 eV in r²SCAN with spin–orbit coupling.", "Within 0.3 eV of their top, the valence bands have maxima at Γ (one valley), at Γ (one valley, 0.02 eV lower) and at a point near k = (0.35, 0.25, 0.39) (2 valleys, 0.11 eV lower). Here k is in the reciprocal axes of the conventional cell. Valleys with a barrier of under 15 meV between them count as one.", "The highest power factor is sought among the dopings of 10¹⁷ to 10²¹ per cm³ that give the coefficient the carriers' own sign, and leave the Fermi level within 0.5 eV of the gap. At 300, 600 and 900 K it is still rising at one of those limits."]}, "run_times": {"this_property": ["r²SCAN+SOC single point with band energies, 2 runs (8 atoms, 100 k-points): 7 s (bands at 74 k-points) and 7 s (bands at 51 k-points) on 16 vCPUs (AMD EPYC).", "r²SCAN+SOC single point with band energies, 2 runs (8 atoms, 100 k-points): 5 s (bands at 4 k-points) and 8 s (bands at 14 k-points) on 4 vCPUs (AMD EPYC).", "Gaussian-process model of a hybrid's correction to the bands, 3 runs: 2 s each on 4 vCPUs (AMD EPYC), summing to 6 s.", "HSE06+SOC single point with band energies, 2 runs (8 atoms, 4×4×4 k-mesh, light settings): 34 s (bands at 28 k-points) and 45 s (bands at 20 k-points) on 16 vCPUs (AMD EPYC).", "BoltzTraP2, band interpolation and Boltzmann transport (8 atoms, 10 bands, 101 irreducible k-points): 10 s on 4 vCPUs (AMD EPYC).", "BoltzTraP2, band interpolation and search for valleys (8 atoms, 10 bands, 101 irreducible k-points): 2 s on 4 vCPUs (AMD EPYC).", "Together these used 27 vCPU-minutes."]}}